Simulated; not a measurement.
{"formula": "Na2Ti2As2O", "space_group": "I4/mmm", "property": "the elastic constants, and the bulk, shear and Young's moduli, in a hybrid", "method": {"name": "small strains in a hybrid, starting from the crystal as relaxed in r²SCAN0", "program": "dft", "run_in": "r²SCAN0", "by_quantity": ["bulk modulus: r²SCAN0, Hill's mean"], "in_general": "The crystal is strained slightly along each independent direction, in the hybrid that relaxed it and its own magnetic order. Each cell's atoms are relaxed on a coarse k-mesh, and r²SCAN's change of stress on a fine one corrects for that, except in a magnetic or correlated insulator, or where a strain nearly closes r²SCAN's gap. The moduli are Hill's means at 0 K. The DFT code relaxes the crystal and each strained cell's atoms, and gives the stresses. Our own scripts combine them and fit the constants.", "caveats": ["Those differ slightly, which adds to the error of any difference between the runs, and can by itself fail a check."]}, "caution": "Some of these results are doubtful; see the notes after them.", "values": {"bulk_modulus_in_GPa": 66, "shear_modulus_in_GPa": 46, "Young's_modulus_in_GPa": 112}, "structure": {"cell": {"a": 4.105, "c": 15.073}, "sites": [["Na", "4e", 0, 0, 0.181], ["Ti", "4c", 0, 0.5, 0], ["As", "4e", 0, 0, 0.3824], ["O", "2a", 0, 0, 0]], "relaxed_in": "r²SCAN0", "starting_structure": "a calculated one from the Materials Project"}, "notes_on_the_results": {"notes": ["The DFT code strained the relaxed crystal in r²SCAN0. Its largest moment is 0.75 μB. Its stresses are corrected for a coarse k-mesh by runs of r²SCAN. r²SCAN has next to no gap there, so a second coarse mesh checks that correction. With unscreened exchange a metal's shear constants may be further off.", "Elastic constants in GPa (atoms relaxed under strains of about 2%, x along a and y in the plane of a and b): C₁₁ = 170, C₁₂ = 59.2, C₁₃ = 25.1, C₃₃ = 84.5, C₄₄ = 29.0, C₆₆ = 92.8.", "A polycrystal, by Hill's mean: bulk modulus 66.2 GPa, shear modulus 46.2 GPa, Young's modulus 112 GPa, Poisson's ratio 0.22.", "With 243 k-points on the coarse mesh in place of 147, the bulk and shear moduli are 66.1 and 45.5 GPa, and single strains' stiffnesses move by up to 6%.", "Held at r²SCAN0's lattice and not its own, and with its atoms relaxed, r²SCAN gives a bulk modulus of 63.9 GPa and a shear modulus of 43.2 GPa."], "on_the_method": {"caveats": ["The DFT code strained the relaxed crystal in r²SCAN0. Its largest moment is 0.75 μB. Its stresses are corrected for a coarse k-mesh by runs of r²SCAN.", "r²SCAN has next to no gap there, so a second coarse mesh checks that correction. With unscreened exchange a metal's shear constants may be further off.", "With 243 k-points on the coarse mesh in place of 147, the bulk and shear moduli are 66.1 and 45.5 GPa, and single strains' stiffnesses move by up to 6%."]}}, "run_times": {"this_calculation": ["r²SCAN relaxation in a fixed cell for the elastic constants, 10 runs (7 atoms, 17×17×17 k-mesh, spin-polarised): from 79 s (3 steps) to 10 min (4 steps) on 16 vCPUs, summing to 66 min.", "r²SCAN0 relaxation in a fixed cell for the elastic constants, 5 runs (7 atoms, 147 k-points, spin-polarised, 4 steps): 4.2 to 8.6 min each on 16 vCPUs (AMD EPYC), summing to 30 min.", "r²SCAN single point for the elastic constants, 18 runs (7 atoms, spin-polarised): from 10 s (147 k-points) to 22 s (243 k-points) on 4 vCPUs (Intel Xeon), summing to 4.6 min.", "r²SCAN single point for the elastic constants, 10 runs (7 atoms, 17×17×17 k-mesh, spin-polarised): 32 s to 5.4 min each on 16 vCPUs, summing to 26 min.", "r²SCAN0 single point for the elastic constants, 4 runs (7 atoms, 243 k-points, spin-polarised): 2.7 to 9.5 min each on 16 vCPUs, summing to 23 min.", "Together these used 39 vCPU-hours."]}}